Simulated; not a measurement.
{"formula": "(C10H10N2I)(PF6)", "space_group": "C2/m", "property": "effective masses", "method": {"name": "r²SCAN+rVV10 without spin–orbit coupling or phonons, as the bare bands' conductivity masses, averaged over each edge's carriers at 300 K", "program": "The DFT code and BoltzTraP2 26.3.1", "known_error": "We have no test on crystals of molecules or on bands as narrow as its electrons', whose masses depend strongly on the functional, and whose real carriers often hop as small polarons."}, "notes": ["A carrier's mass is the harmonic mean over directions.", "The distance to the next band is the least at one k-point, among the states within 0.1 eV of the edge.", "Spin–orbit coupling on its heavy atoms can change the masses markedly.", "Values are capped at 50 mₑ. A heavier mass is only rough, and the interpolation's noise can make it far too light.", "Coordinates of k are in the reciprocal axes of the conventional cell.", "The remaining notes are on the crystal's structure and ground state.", "In a crystal of molecules, the gap in r²SCAN+rVV10 was typically 35 to 45% narrower than by G₀W₀ in our tests.", "With spin–orbit coupling a gap in r²SCAN+rVV10 is usually too narrow, so it needn't be nearer the real one than the gap without."], "caution": "Some of these results are doubtful; see the notes after them.", "structure": {"cell": {"a": 13.585, "b": 6.497, "c": 8.157, "beta": 105.55}, "sites": [["C", "4i", 0.17, 0, 0.4872], ["C", "4i", 0.1675, 0, 0.6565], ["C", "4i", 0.2636, 0, 0.4507], ["C", "4i", 0.2588, 0, 0.784], ["C", "4i", 0.3501, 0, 0.7391], ["H", "4i", 0.101, 0, 0.3835], ["H", "4i", 0.0956, 0, 0.6895], ["H", "4i", 0.2701, 0, 0.3213], ["H", "4i", 0.2596, 0, 0.9171], ["H", "4i", 0.4236, 0, 0.8322], ["P", "2a", 0, 0, 0], ["N", "4i", 0.3511, 0, 0.5754], ["I", "2d", 0, 0.5, 0.5], ["F", "4i", 0.1219, 0, 0.0883], ["F", "8j", 0.0153, 0.176, 0.8686]], "relaxed_in": "r²SCAN+rVV10", "starting_structure": "a measured one from the Crystallography Open Database"}, "values": {"electron_mass_mₑ": 3.5, "electron_masses_by_direction_mₑ": {"along a": 1.3, "along b": 11, "normal to the ab plane": "over 50"}, "electron_density_of_states_mass_mₑ": 6.9, "effective_density_of_conduction_states_at_300_K_per_cm3": 4.5e+20, "conduction_bottom_at": "zone-boundary point k = (0, 0, 0.5)", "distance_to_the_next_conduction_band_eV": 0.12, "hole_mass_mₑ": 1.8, "hole_masses_by_direction_mₑ": {"along a": 0.73, "along b": 3.1, "normal to the ab plane": "over 50"}, "hole_density_of_states_mass_mₑ": 3.5, "effective_density_of_valence_states_at_300_K_per_cm3": 1.7e+20, "valence_top_at": "zone-boundary point k = (0, 0, 0.5)", "distance_to_the_next_valence_band_eV": 0.39}, "ground_state": {"method": "r²SCAN+rVV10", "program": "dft", "energy_above_hull_meV_per_atom": 203, "magnetic_order": "none"}, "notes_on_the_results": {"notes": ["Electrons, whose edge lies at the zone-boundary point k = (0, 0, 0.5): 1.33 mₑ along a, 10.6 along b and 1700 normal to the ab plane, with a harmonic mean of 3.55. Their density-of-states mass, with all bands and valleys, is 6.89 mₑ. At the edge's own wavevector, the next band lies 0.29 eV higher. Among the states within 0.1 eV of the edge, that vertical distance falls to about 0.12 eV.", "Holes, whose edge lies at the zone-boundary point k = (0, 0, 0.5): 0.73 mₑ along a, 3.06 along b and 500 normal to the ab plane, with a harmonic mean of 1.77. Their density-of-states mass, with all bands and valleys, is 3.55 mₑ. At the edge's own wavevector, the next band lies 0.51 eV lower. Among the states within 0.1 eV of the edge, that vertical distance falls to about 0.39 eV.", "With spin–orbit coupling the conduction bottom is at Γ, so the electrons' masses may differ from these.", "The remaining notes are on the crystal's structure and ground state.", "Its volume ends 7% smaller than in the measured structure from which it began. The calculation leaves out thermal and zero-point expansion."]}, "run_times": {"this_property": ["r²SCAN+rVV10 single point with band energies, 5 runs (30 atoms, 30 k-points): from 9 s (bands at 50 k-points) to 34 s (bands at 320 k-points) on 16 vCPUs (AMD EPYC), summing to 1.8 min.", "r²SCAN+rVV10 single point with band energies (30 atoms, 30 k-points, bands at 1 k-point): 17 s on 4 vCPUs (AMD EPYC).", "BoltzTraP2, band interpolation and Boltzmann transport (30 atoms, 5 bands, 553 irreducible k-points): 8 s on 4 vCPUs (AMD EPYC).", "Together these used 30 vCPU-minutes."]}}